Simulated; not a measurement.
{"formula": "FeBr2·4H2O", "space_group": "P2_1/c", "property": "Bader charges", "method": {"name": "r²SCAN+U+rVV10 (U = 2.5 eV on Fe), with Bader's analysis of the density", "program": "our DFT code", "known_error": "In our tests on over 100 crystals, our DFT code's and VASP's mean charges of an element differed by 0.01 e in the median, and by about 0.3 e at most, in perchlorates, where our DFT code's match a calculation with all the electrons."}, "notes": ["A Bader charge is not an oxidation state: in a salt it's usually smaller, and in an alloy it also counts how the atoms share the space.", "Our own script averages the atoms' charges, and gives any maximum of the density on a bond between two like atoms of a non-metal or metalloid to those atoms.", "The remaining notes are on the crystal's structure and ground state.", "In our tests on oxides, the gap in r²SCAN with a U missed measured ones by 0.5 eV on average, and was about as often too wide as too narrow.", "r²SCAN+U+rVV10 can choose the wrong magnetic order, or give one to a crystal that really has none."], "caution": "The crystal's structure or ground state is in some doubt; see the notes after the results.", "values": {"mean_charges_e": {"Fe": 1.48, "O": -1.24, "H": 0.61, "Br": -0.7}, "mean_basin_volumes_Å3": {"Fe": 10.3, "O": 17.1, "H": 2.2, "Br": 37.7}}, "structure": {"cell": {"a": 6.114, "b": 6.973, "c": 8.609, "beta": 110.57}, "sites": [["Fe", "2a", 0, 0, 0], ["O", "4e", 0.0006, 0.0002, 0.246], ["O", "4e", 0.2351, 0.2263, 0.0582], ["H", "4e", 0.1076, 0.5681, 0.213], ["H", "4e", 0.1099, 0.5671, 0.8409], ["H", "4e", 0.3406, 0.2341, 0.9954], ["H", "4e", 0.3402, 0.2343, 0.1738], ["Br", "4e", 0.3405, 0.7373, 0.0848]], "relaxed_in": "r²SCAN+U+rVV10 (U = 2.5 eV on Fe)", "starting_structure": "a calculated one from the Materials Project"}, "ground_state": {"method": "r²SCAN+U+rVV10", "program": "our DFT code", "energy_above_hull_meV_per_atom": 0, "magnetic_order": "ferromagnetic", "kind_of_order_is_decided_in_this_method": false}, "notes_on_the_results": {"notes": ["The remaining notes are on the crystal's structure and ground state.", "The magnetic order is undecided, since the lowest states are too close to rank with confidence.", "The gap depends on the order: in r²SCAN+U+rVV10 and on the same k-points, another state, with opposed spins and no net moment, has a gap that is 0.06 eV wider."]}, "run_times": {"this_property": ["Our DFT code, r²SCAN+U+rVV10 single point with Bader charges (30 atoms, 144 k-points, spin-polarised): 43 s on 16 vCPUs (AMD EPYC)."]}}